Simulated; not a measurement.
{"series": "cyclo[CCCCHCHCH]* → CCHCHCHCC*, on the clean faces of conductors", "what_changes": "the face", "about": "These values are gathered from the members' own records, and the series may have further members that aren't given here. A pair of members is compared in the methods that have both. The methods disagree on it if two put it in opposite orders, each by more than any stated margin, and it's otherwise too close to tell if one is within that margin. Signs are counted likewise. A percentage is null where the mean size is within the margin. Agreement between methods doesn't show that they're right.", "quantities": [{"quantity": "the reaction's energy, in eV", "methods_and_checks": ["Plane-wave PAW DFT. rev-vdW-DF2 made the structures and vibrations, from starts that learned potentials proposed, and r²SCAN+rVV10, optB88-vdW and RPBE are single points on those structures. optB88-vdW is close kin to rev-vdW-DF2, so their agreement shows little, and RPBE has no dispersion, so it binds large fragments too weakly. A star marks what is adsorbed. Each fragment is alone in its cell on a clean face, where a film that grows is crowded and rough. Energies are electronic, with no zero-point energy unless they say so. Against 9 binding energies of H, O and small molecules on Ru, Rh and Ir, derived from measurements, the mean absolute error was 0.33 eV (29% of the mean size) in rev-vdW-DF2, 0.49 (43%) in r²SCAN+rVV10, 0.33 (29%) in optB88-vdW and 0.29 (25%) in RPBE. In rev-vdW-DF2, all of them were too strong. RPBE's error is mostly that of NH₃ and two alkanes, which it binds too weakly or not at all. In rev-vdW-DF2, 7 differences between them of over 0.2 eV (0.61 on average) were 25% off, and 100% had the right sign. So rev-vdW-DF2 missed our pass mark (0.2 eV and 25%, with differences under 50% off and 85% right in sign). Trends between faces are barely tested. No measured case had a halogen, a precursor or a large ligand, or was on Mo or a compound."], "members": [{"member": "Al₃Ti(110)", "rev-vdW-DF2": 0.57, "r²SCAN+rVV10": 0.66, "optB88-vdW": 0.53, "RPBE": 0.92}, {"member": "C54-TiSi₂(131)", "rev-vdW-DF2": -0.16, "r²SCAN+rVV10": -0.22, "optB88-vdW": -0.13, "RPBE": 0.07}, {"member": "Ir(111)", "rev-vdW-DF2": -0.76, "r²SCAN+rVV10": -0.9, "optB88-vdW": -0.7, "RPBE": -0.78}, {"member": "Ir(211)", "rev-vdW-DF2": -0.3, "r²SCAN+rVV10": -0.47, "optB88-vdW": -0.08, "RPBE": 0.04}, {"member": "Mo(321)", "rev-vdW-DF2": -0.93, "r²SCAN+rVV10": -1.01, "optB88-vdW": -0.93, "RPBE": -0.9}, {"member": "Rh(100)", "rev-vdW-DF2": -1.45, "r²SCAN+rVV10": -1.61, "optB88-vdW": -1.32, "RPBE": -1.37}, {"member": "Rh(211)", "rev-vdW-DF2": -0.63, "r²SCAN+rVV10": -0.79, "optB88-vdW": -0.44, "RPBE": -0.25}, {"member": "Ru(10-15)", "rev-vdW-DF2": -1.06, "r²SCAN+rVV10": -1.15, "optB88-vdW": -0.97, "RPBE": -0.9}, {"member": "RuAl(100)", "rev-vdW-DF2": 1.29, "r²SCAN+rVV10": 1.35, "optB88-vdW": 1.33, "RPBE": 1.68}, {"member": "tetragonal WSi₂(112)", "rev-vdW-DF2": 0.82, "r²SCAN+rVV10": 0.83, "optB88-vdW": 0.9, "RPBE": 1.15}], "agreement": {"margin": 0.05, "all methods but RPBE": {"on_each_member's_sign": {"agree": 10, "disagree": 0}, "on_each_pair's_order": {"agree": 43, "disagree": 0, "too_close_to_tell": 2}}, "all methods": {"on_each_member's_sign": {"agree": 8, "disagree": 1, "too_close_to_tell": 1}, "on_each_pair's_order": {"agree": 43, "disagree": 0, "too_close_to_tell": 2}}, "r²SCAN+rVV10 against rev-vdW-DF2": {"on_each_member's_sign": {"agree": 10, "disagree": 0}, "on_each_pair's_order": {"agree": 45, "disagree": 0}, "mean_difference": -0.07, "mean_absolute_difference_as_percent_of_the_mean_size": 12.8, "mean_absolute_difference_in_changes_between_members_as_percent_of_their_mean_size": 10.5}, "optB88-vdW against rev-vdW-DF2": {"on_each_member's_sign": {"agree": 10, "disagree": 0}, "on_each_pair's_order": {"agree": 43, "disagree": 0, "too_close_to_tell": 2}, "mean_difference": 0.08, "mean_absolute_difference_as_percent_of_the_mean_size": 11.0, "mean_absolute_difference_in_changes_between_members_as_percent_of_their_mean_size": 9.1}, "RPBE against rev-vdW-DF2": {"on_each_member's_sign": {"agree": 8, "disagree": 1, "too_close_to_tell": 1}, "on_each_pair's_order": {"agree": 43, "disagree": 0, "too_close_to_tell": 2}, "mean_difference": 0.227, "mean_absolute_difference_as_percent_of_the_mean_size": 29.0, "mean_absolute_difference_in_changes_between_members_as_percent_of_their_mean_size": 17.1}}}, {"quantity": "the barrier, as the rise from the reactants to the highest of them, the top and the products, in eV", "methods_and_checks": ["Plane-wave PAW DFT. rev-vdW-DF2 made the structures and vibrations, from starts that learned potentials proposed, and r²SCAN+rVV10, optB88-vdW and RPBE are single points on those structures. optB88-vdW is close kin to rev-vdW-DF2, so their agreement shows little, and RPBE has no dispersion, so it binds large fragments too weakly. A star marks what is adsorbed. Each fragment is alone in its cell on a clean face, where a film that grows is crowded and rough. Energies are electronic, with no zero-point energy unless they say so. Against 15 barriers of small molecules on Ru, Rh, Ir and NiAl, derived from measurements (three are those of functionals that match molecular beams, one of them RPBE), the mean absolute error was 0.41 eV (46% of the mean size) in rev-vdW-DF2, 0.50 (55%) in r²SCAN+rVV10, 0.35 (39%) in optB88-vdW and 0.16 (18%) in RPBE. On average rev-vdW-DF2 put the 7 from the gas 0.56 eV (77%) too low, the 5 splittings on the surface 0.29 eV (31%) too low and the 3 recombinations 0.28 eV (22%) too high. In rev-vdW-DF2, 29 differences between them of over 0.2 eV (0.87 on average) were 58% off, and 86% had the right sign. So rev-vdW-DF2 missed our pass mark (0.2 eV and 25%, with differences under 50% off and 85% right in sign). RPBE met it. Trends between faces are barely tested. No measured case had a halogen, a precursor or a large ligand, or was on Mo or a silicide."], "members": [{"member": "Al₃Ti(110)", "note": "On a rigid slab the saddle has no imaginary mode, so its lowest one is left out of the rates.", "rev-vdW-DF2": 1.21, "r²SCAN+rVV10": 1.25, "optB88-vdW": 1.09, "RPBE": 1.34}, {"member": "C54-TiSi₂(131)", "rev-vdW-DF2": 1.16, "r²SCAN+rVV10": 1.26, "optB88-vdW": 1.26, "RPBE": 1.43}, {"member": "Ir(111)", "rev-vdW-DF2": 0.97, "r²SCAN+rVV10": 0.94, "optB88-vdW": 1.04, "RPBE": 0.97}, {"member": "Ir(211)", "rev-vdW-DF2": 0.94, "r²SCAN+rVV10": 0.92, "optB88-vdW": 1.08, "RPBE": 1.16}, {"member": "Mo(321)", "rev-vdW-DF2": 0.5, "r²SCAN+rVV10": 0.52, "optB88-vdW": 0.53, "RPBE": 0.54}, {"member": "Rh(100)", "rev-vdW-DF2": 0.72, "r²SCAN+rVV10": 0.73, "optB88-vdW": 0.81, "RPBE": 0.67}, {"member": "Rh(211)", "rev-vdW-DF2": 0.52, "r²SCAN+rVV10": 0.48, "optB88-vdW": 0.64, "RPBE": 0.76}, {"member": "Ru(10-15)", "note": "On the lowest proposed path DFT found no saddle, and its start relaxed straight to the products. ", "rev-vdW-DF2": 0.5, "r²SCAN+rVV10": 0.52, "optB88-vdW": 0.48, "RPBE": 0.48}, {"member": "RuAl(100)", "note": "On the lowest proposed path DFT couldn't converge this step's saddle, so the barrier is only an estimate, which may be too high or too low.", "rev-vdW-DF2": 2.16, "r²SCAN+rVV10": 2.17, "optB88-vdW": 2.29, "RPBE": 2.41}, {"member": "tetragonal WSi₂(112)", "rev-vdW-DF2": 2.91, "r²SCAN+rVV10": 3.08, "optB88-vdW": 2.94, "RPBE": 3.05}], "agreement": {"margin": 0.05, "all methods but RPBE": {"on_each_member's_sign": {"agree": 10, "disagree": 0}, "on_each_pair's_order": {"agree": 38, "disagree": 0, "too_close_to_tell": 7}}, "all methods": {"on_each_member's_sign": {"agree": 10, "disagree": 0}, "on_each_pair's_order": {"agree": 37, "disagree": 1, "too_close_to_tell": 7}}, "r²SCAN+rVV10 against rev-vdW-DF2": {"on_each_member's_sign": {"agree": 10, "disagree": 0}, "on_each_pair's_order": {"agree": 40, "disagree": 0, "too_close_to_tell": 5}, "mean_difference": 0.028, "mean_absolute_difference_as_percent_of_the_mean_size": 4.0, "mean_absolute_difference_in_changes_between_members_as_percent_of_their_mean_size": 8.2}, "optB88-vdW against rev-vdW-DF2": {"on_each_member's_sign": {"agree": 10, "disagree": 0}, "on_each_pair's_order": {"agree": 38, "disagree": 0, "too_close_to_tell": 7}, "mean_difference": 0.057, "mean_absolute_difference_as_percent_of_the_mean_size": 7.3, "mean_absolute_difference_in_changes_between_members_as_percent_of_their_mean_size": 10.7}, "RPBE against rev-vdW-DF2": {"on_each_member's_sign": {"agree": 10, "disagree": 0}, "on_each_pair's_order": {"agree": 39, "disagree": 1, "too_close_to_tell": 5}, "mean_difference": 0.122, "mean_absolute_difference_as_percent_of_the_mean_size": 11.7, "mean_absolute_difference_in_changes_between_members_as_percent_of_their_mean_size": 17.1}}}]}